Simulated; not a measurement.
{"formula": "CaHf2Pt2", "space_group": "I4/mmm", "property": "relaxed structure and formation energy", "method": {"name": "r²SCAN", "program": "dft", "known_error": "On alloys and other crystals with few anions or none in our tests, it missed measured formation enthalpies by 0.05 eV per atom and volumes by 1.5% on average. Its competing phases and elements may have used any of our builds. Put on one zero, their energies agreed within 0.13 meV per atom in nine of ten, but about one magnetic run in fifty ended in another state."}, "notes": ["A learned potential took the relaxation's first steps, and DFT finished it. No distortion of lower symmetry was looked for, except any that an order of spins or orbitals brings, so the crystal may be unstable against one.", "The values with spin–orbit coupling rest on a further run, with no atom moved. All the others leave it out.", "The hull is built from a list of measured and predicted phases of these elements, in the same method. Most of those were relaxed by a learned potential and then loosely by DFT, which in a few left the potential's cell as it was.", "In our tests the cohesive energies of 22 transition metals missed by 0.4 eV per atom on average, and a compound carries its elements' errors in proportion.", "The states at the Fermi level are averaged over about 0.1 eV.", "The formation energy is relative to fcc Ca, hcp Hf and fcc Pt.", "Our list of phases has no other structure of this formula, so none was compared."], "structure": {"cell": {"a": 4.581, "c": 10.774}, "sites": [["Ca", "2a", 0, 0, 0], ["Hf", "4d", 0, 0.5, 0.25], ["Pt", "4e", 0, 0, 0.3778]], "relaxed_in": "r²SCAN", "before_relaxation": {"source": "a calculated one from the Alexandria database", "space_group": "I4/mmm", "cell": {"a": 4.592, "c": 10.872}, "sites": [["Ca", "2a", 0, 0, 0], ["Hf", "4d", 0, 0.5, 0.25], ["Pt", "4e", 0, 0, 0.3773]]}}, "values": {"formation_energy_eV_per_atom": -0.946, "energy_above_hull_meV_per_atom": 50, "cohesive_energy_eV_per_atom": 6.18, "band_gap_eV": 0.0, "states_at_fermi_level_per_eV_per_atom": 0.37, "unenhanced_sommerfeld_coefficient_mJ_per_K2_per_mol_of_atoms": 0.88, "density_g_per_cm3": 11.56, "volume_Å3_per_atom": 22.61, "magnetic_order": "none", "formation_energy_with_spin_orbit_eV_per_atom": -0.949, "band_gap_with_spin_orbit_eV": 0.0, "states_at_fermi_level_with_spin_orbit_per_eV_per_atom": 0.36, "dimensions_of_bonding": 3, "is_polar": false, "nearest_neighbours_Å": {"Pt–Pt": 2.63, "Hf–Pt": 2.67, "Ca–Pt": 3.5}, "neighbours": {"Ca": "8 Pt at 3.50 Å and 8 Hf at 3.54 Å", "Hf": "4 Pt at 2.67 Å, 4 Hf at 3.24 Å and 4 Ca at 3.54 Å [distorted cuboctahedron]", "Pt": "1 Pt at 2.63 Å, 4 Hf at 2.67 Å and 4 Ca at 3.50 Å"}, "lowest_mixture_of_other_formulas": [{"formula": "HfPt", "space_group": "Cmcm", "share_of_atoms": 0.48, "formation_energy_eV_per_atom": -1.221, "structure_is_from": "the Materials Project"}, {"formula": "Ca5Pt2", "space_group": "C2/c", "share_of_atoms": 0.28, "formation_energy_eV_per_atom": -0.738, "structure_is_from": "the Materials Project"}, {"formula": "Hf2Pt", "space_group": "Fd-3m", "share_of_atoms": 0.24, "formation_energy_eV_per_atom": -0.846, "structure_is_by_analogy": true}], "energy_above_that_mixture_meV_per_atom": 50}, "notes_on_the_results": {"notes": ["No lower state came from starting with parallel spins."]}, "run_times": {"relaxation_and_ground_state": ["The learned potential PET-MAD, first guess at the structure, which DFT may not use (5 atoms): 15 s on 4 vCPUs (Intel Xeon).", "r²SCAN single point, 5 runs (5 atoms): from 6 s (288 k-points, light settings) to 15 s (864 k-points) on 4 vCPUs, summing to 52 s.", "r²SCAN relaxation (5 atoms, 400 k-points, 5 steps): 14 s on 4 vCPUs (Intel Xeon).", "r²SCAN single point with band energies (5 atoms, 400 k-points, bands at 184 k-points): 17 s on 4 vCPUs (AMD EPYC).", "r²SCAN single point with density of states (5 atoms, 243 k-points, 1,944-point k-mesh for the density of states): 20 s on 4 vCPUs (AMD EPYC).", "r²SCAN+SOC single point with density of states (5 atoms, 243 k-points, 1,944-point k-mesh for the density of states): 15 s on 16 vCPUs (AMD EPYC).", "Together these used 12 vCPU-minutes."]}}